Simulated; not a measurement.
{"formula": "Sr3Pt8Sn", "space_group": "R3m", "property": "orbital make-up of the electronic states", "method": {"name": "r²SCAN, with Löwdin's projections of the states", "program": "our DFT code", "known_error": "In our tests on 61 crystals, our DFT code and VASP agreed within 0.05 eV on a centre and 1 point on a share nine times in ten, but another choice of orbitals often changes a share by 10 to 60% of itself, and typically moves a centre by 0.1 eV, or by 0.3 for an early metal's d and 0.7 for a metal's p."}, "notes": ["Our DFT code projects the states on free atoms' orbitals, made orthogonal by Löwdin's method, and our own script averages over energy, so counts and shares are approximate.", "A shell's centre is the mean energy of the middle 80% of its filled states, over all its element's atoms, and its marks are the means around their 10% and 90% points. Its count includes its share of the bonds, so a formally empty shell has one too.", "Energies are from the Fermi level, and states are counted down to −12 eV, or −17 for Sn 5s and Sn 5p. A shell may have gaps between its marks, so its centre is a mean and needn't be a level. Weight in a distant band can pull a mark far out, and the centre too.", "Densities of states are of both spins, and are converged to about 5%, except beside narrow peaks and in dips. Those at the Fermi level are averaged over about 0.1 eV, so beside a steep edge they take in its tail.", "The rest of the states lies in shells that aren't named, such as most elements' outer s, or in no orbital, as between the atoms. Most metals' empty p shells aren't projected on, so their neighbours' counts and shares take in part of that weight.", "The empty d shell of Sr is projected on for the shares, and not for the counts.", "The d shell of Sr is wide enough to take in part of the neighbours' states, so its weight at the Fermi level can be too high.", "These states are calculated without spin–orbit coupling, which would split Pt 5d and Sn 5p."], "structure": {"cell": {"a": 5.516, "c": 26.704}, "sites": [["Sr", "3a", 0, 0, 0], ["Sr", "3a", 0, 0, 0.1276], ["Sr", "3a", 0, 0, 0.5088], ["Pt", "3a", 0, 0, 0.3134], ["Pt", "3a", 0, 0, 0.8144], ["Pt", "9b", 0.1661, 0.8339, 0.8986], ["Pt", "9b", 0.1669, 0.8331, 0.3968], ["Sn", "3a", 0, 0, 0.6386]], "relaxed_in": "r²SCAN", "starting_structure": "a calculated one from the Alexandria database"}, "values": {"filled_shells": {"Pt 5d": {"electrons_per_atom": 9.1, "centre_eV": -3.18, "lower_mark_eV": -5.2, "upper_mark_eV": -1.3}, "Sn 5s": {"electrons_per_atom": 1.7, "centre_eV": -7.09, "lower_mark_eV": -9.2, "upper_mark_eV": -1.4}, "Sn 5p": {"electrons_per_atom": 2.5, "centre_eV": -3.89, "lower_mark_eV": -6.1, "upper_mark_eV": -0.5}}, "states_at_the_fermi_level_per_eV_per_atom": 0.54, "mean_states_per_eV_per_atom_in_ranges_from_the_fermi_level": {"−1.5 to 0 eV": 0.66, "−0.3 to 0 eV": 0.47, "0 to 0.3 eV": 0.5, "0 to 1.5 eV": 0.42}, "shares_at_the_fermi_level_percent": {"Pt 5d": 58, "Sn 5p": 12, "Sr 4d": 11, "the rest": 19}, "states_at_the_fermi_level_per_eV_per_atom_of_its_element": {"Sr 4d": 0.24, "Pt 5d": 0.47, "Sn 5s": 0.026, "Sn 5p": 0.76}}, "ground_state": {"method": "r²SCAN", "program": "our DFT code", "energy_above_hull_meV_per_atom": 55, "magnetic_order": "none"}, "notes_on_the_results": {"notes": ["Within 1.5 eV of the Fermi level the density of states, per eV and atom and averaged over about 0.1 eV, is highest (1.58) at −1.35 eV. Within 1.5 eV of the Fermi level it is lowest (0.23) at +1.15 eV."]}, "run_times": {"this_property": ["Our DFT code, r²SCAN single point with density of states, 2 runs (12 atoms, 8×8×8 k-mesh, 14×14×14 k-mesh for the density of states): 82 to 90 s each on 16 vCPUs (AMD EPYC).", "Of these, the runs added for the analysis of the shells (methods run: r²SCAN) used 22 vCPU-minutes.", "Of these, the runs added for the analysis of the Fermi level (methods run: r²SCAN) used 24 vCPU-minutes.", "A calculation may also rest on runs that weren't added for it."]}}